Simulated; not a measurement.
{"formula": "BaCaPd", "space_group": "P2_1/m", "property": "optical response and colour of a metal", "method": {"name": "r²SCAN", "program": "dft", "known_error": "In our tests on 21 metals, its reflectance near 633 nm missed the measured one by 4 percentage points in the median, but by 19 to 28 in copper, TiN and AuAl₂, and in an earlier test by 38 in VN."}, "notes": ["The spectrum is that of independent particles, without local fields or spin–orbit coupling. The free electrons' damping isn't calculated, but taken as 0.1 eV. The transitions between bands are smeared by 0.1 eV, and their lifetimes, which would smooth peaks and dips, are left out.", "A reflectance is a flat surface's at normal incidence, and the colour is that of its mirror reflection in daylight. They and ε are means over polarisations. The film is free-standing and has that mean ε, and the sunlight is AM1.5G. The sphere is far smaller than the wavelength, and a value for a range is a mean over photon energy. The dip is the lowest clear local minimum from 390 to 750 nm, and its place is only rough.", "The lowest plasmon is taken as the first energy at which ε₁ rises through zero with an ε₂ under 2, or under 5 if that zero is sharp. The strongest peak of energy loss can lie far higher. Over 8 eV ε₁ often grazes zero, so the plasmon can be many eV wide, and another zero could have counted. Its energy hasn't been tested against measurement."], "structure": {"cell": {"a": 5.82, "b": 5.533, "c": 6.504, "beta": 99.96}, "sites": [["Ba", "2e", 0.2145, 0.25, 0.3982], ["Ca", "2e", 0.6992, 0.25, 0.9969], ["Pd", "2e", 0.1675, 0.25, 0.8642]], "relaxed_in": "r²SCAN", "starting_structure": "a calculated one from the Alexandria database"}, "values": {"unscreened_plasma_energy_of_free_electrons_eV": 2.09, "least_unscreened_plasma_energy_over_polarisations_eV": 1.61, "polarisation_of_plasmon_and_onset": "in the direction in which the crystal conducts best", "lowest_plasmon_eV": 8.41, "interband_onset_eV": null, "reflectance_percent": {"450 nm": 36, "550 nm": 51, "633 nm": 53, "650 nm": 55}, "permittivity_at_633_nm": {"ε1": -3.5, "ε2": 9.8}, "dip_in_reflectance": {"wavelength_nm": 420, "reflectance_percent": 34}, "interband_ε2": {"0.5 eV": 37, "0.75 eV": 36, "1 eV": 35, "1.25 eV": 28, "1.5 eV": 17, "2 eV": 9.8, "3 eV": 6.5, "5 eV": 2.8}, "plasmonic_quality_−ε1/ε2_at_633_nm": 0.36, "colour_CIELAB": {"L*": 76, "a*": -1, "b*": 15, "C*": 15}, "sunlight_absorbed_by_an_opaque_piece_percent": 44, "daylight_through_a_10_nm_film_percent": 45, "width_of_hyperbolic_range_eV": 0.0, "absorption_of_a_small_sphere_in_water_um2_per_um3": {"400 to 700 nm": 34, "700 to 1350 nm": 6.6}, "mean_interband_ε2_from_800_to_2500_nm": 31}, "ground_state": {"method": "r²SCAN", "program": "dft", "energy_above_hull_meV_per_atom": 68, "magnetic_order": "none"}, "notes_on_the_results": {"notes": ["The free electrons' plasma energy is 2.09 eV (2.3 nearly perpendicular to the bc plane, 2.3 along b and 1.6 at 9° from c). The plasmon is given for light polarised in the direction in which the crystal conducts best. That polarisation's ε₁ first rises through zero at 0.49 eV, but with an ε₂ of 44 that is too damped to count as a plasmon. The lowest zero that is sharp, or has little loss, is the plasmon at 8.41 eV.", "For light polarised in the direction in which the crystal conducts best, the ε₂ of the transitions between bands is already over 1 at 0.3 eV, the lowest energy that is looked at, so no onset is given. A clear window, in which it stays under 1 just above the plasmon, is looked for only where the plasmon lies under 5 eV.", "At 633 nm, depending on the polarisation, the reflectance runs from 51 to 57%, a contrast of 7 points by the unrounded values.", "The absorption of a small sphere of it in water has no strong, clear peak between 0.5 and 5 eV, but rises to 84 μm² per μm³ by 5 eV. The sphere's plasmon needs ε₁ near −3.5 and a small ε₂.", "From 2.78 eV to 3.49 eV, ε₁ is negative for one polarisation and positive for another, and that is the widest of several such stretches. But to count as hyperbolic it has to be larger in size than ε₂ in both, and no such range is 0.05 eV wide. Within that stretch it comes nearest at 3.07 eV, where ε is −0.78 + 7.9i nearly perpendicular to the ab plane and 0.54 + 5.8i along b."]}, "run_times": {"this_property": ["r²SCAN single point with independent-particle optics (6 atoms, 280 k-points, 140-point k-mesh for the optics, 125 bands, k·p interpolation between the k-points): 92 s on 4 vCPUs (Intel Xeon)."]}}